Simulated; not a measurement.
{"formula": "SrPtIn", "space_group": "Pnma", "property": "shifts of the vibrations at Γ with pressure", "method": {"name": "harmonic modes at Γ, from force constants by perturbation theory in r²SCAN, in cells with 2% less and more volume, with the shape and atoms relaxed", "program": "The DFT code, with our own scripts for the modes and their slopes", "known_error": "In our only test on a metal, Sb, the slope was nearly twice the measured one, while in 14 insulators without moments, half of 62 measured slopes, all under 10 cm⁻¹ per GPa, were met within 0.4."}, "notes": ["A Grüneisen parameter is −d ln ν/d ln V, and a slope is that times the frequency over the bulk modulus, both at zero pressure and 0 K.", "In our tests, two codes' Grüneisen parameters differed by up to 0.15 for lines above 170 cm⁻¹, and mostly by up to 0.4 for those from 90 to 150, and none under 90 was compared. For a line near 90 cm⁻¹ that pressure softens fast, they were −5.9 and −4.4.", "In our tests on 20 non-magnetic metals in r²SCAN, 1.5 times the k-points along each axis changed the highest line's Grüneisen parameter by 3% or less in 18, and by 10 and 14% in the other two.", "The k-points can move a metal's low modes far: in our tests a denser mesh raised one by half in one metal, and made a large imaginary one real in another.", "The values leave out spin–orbit coupling."], "caution": "Some of these results are doubtful; see the notes after them.", "values": {"highest_mode_slope_cm-1_per_GPa": 3.7, "highest_mode_gruneisen_parameter": 1.7, "least_gruneisen_parameter_of_modes_from_50_cm-1": 1.1, "modes": [{"frequency_cm-1": 52, "symmetry": "Ag", "allowed_in": "Raman", "gruneisen_parameter": 1.1, "slope_cm-1_per_GPa": 0.8, "kinetic_energy_and_motion": "Pt 74%, In 18%"}, {"frequency_cm-1": 62, "symmetry": "B3g", "allowed_in": "Raman", "gruneisen_parameter": 1.9, "slope_cm-1_per_GPa": 1.7, "kinetic_energy_and_motion": "Pt 82%, In 18%"}, {"frequency_cm-1": 65, "symmetry": "B1u", "allowed_in": "infrared", "gruneisen_parameter": 1.5, "slope_cm-1_per_GPa": 1.4, "kinetic_energy_and_motion": "Pt 70%, In 23%"}, {"frequency_cm-1": 65, "symmetry": "Au", "allowed_in": "neither Raman nor infrared", "gruneisen_parameter": 1.6, "slope_cm-1_per_GPa": 1.5, "kinetic_energy_and_motion": "Pt 81%, In 18%"}, {"frequency_cm-1": 66, "symmetry": "Ag", "allowed_in": "Raman", "gruneisen_parameter": 1.4, "slope_cm-1_per_GPa": 1.3, "kinetic_energy_and_motion": "Pt 73%, Sr 16%"}, {"frequency_cm-1": 71, "symmetry": "B1g", "allowed_in": "Raman", "gruneisen_parameter": 1.6, "slope_cm-1_per_GPa": 1.6, "kinetic_energy_and_motion": "Pt 92%"}, {"frequency_cm-1": 80, "symmetry": "B2g", "allowed_in": "Raman", "gruneisen_parameter": 2.8, "slope_cm-1_per_GPa": 3.2, "kinetic_energy_and_motion": "Pt 86%"}, {"frequency_cm-1": 82, "symmetry": "B3u", "allowed_in": "infrared", "gruneisen_parameter": 1.7, "slope_cm-1_per_GPa": 2.0, "kinetic_energy_and_motion": "Pt 57%, Sr 30%"}, {"frequency_cm-1": 83, "symmetry": "B3u", "allowed_in": "infrared", "gruneisen_parameter": 3.1, "slope_cm-1_per_GPa": 3.7, "kinetic_energy_and_motion": "Sr 38%, Pt 35%, In 27%"}, {"frequency_cm-1": 89, "symmetry": "B2g", "allowed_in": "Raman", "gruneisen_parameter": 1.8, "slope_cm-1_per_GPa": 2.3, "kinetic_energy_and_motion": "Pt 85%"}, {"frequency_cm-1": 92, "symmetry": "B1g", "allowed_in": "Raman", "gruneisen_parameter": 1.9, "slope_cm-1_per_GPa": 2.5, "kinetic_energy_and_motion": "Sr 58%, In 40%"}, {"frequency_cm-1": 95, "symmetry": "Ag", "allowed_in": "Raman", "gruneisen_parameter": 2.5, "slope_cm-1_per_GPa": 3.4, "kinetic_energy_and_motion": "Sr 51%, Pt 29%, In 19%"}, {"frequency_cm-1": 97, "symmetry": "Au", "allowed_in": "neither Raman nor infrared", "gruneisen_parameter": 1.9, "slope_cm-1_per_GPa": 2.6, "kinetic_energy_and_motion": "Sr 93%"}, {"frequency_cm-1": 98, "symmetry": "B2g", "allowed_in": "Raman", "gruneisen_parameter": 2.0, "slope_cm-1_per_GPa": 2.8, "kinetic_energy_and_motion": "In 44%, Sr 33%, Pt 23%"}, {"frequency_cm-1": 99, "symmetry": "B1u", "allowed_in": "infrared", "gruneisen_parameter": 2.0, "slope_cm-1_per_GPa": 2.9, "kinetic_energy_and_motion": "In 44%, Sr 33%, Pt 22%"}, {"frequency_cm-1": 101, "symmetry": "B1u", "allowed_in": "infrared", "gruneisen_parameter": 2.6, "slope_cm-1_per_GPa": 3.7, "kinetic_energy_and_motion": "Pt 50%, In 27%, Sr 24%"}, {"frequency_cm-1": 101, "symmetry": "B2u", "allowed_in": "infrared", "gruneisen_parameter": 2.5, "slope_cm-1_per_GPa": 3.6, "kinetic_energy_and_motion": "Pt 49%, Sr 35%, In 16%"}, {"frequency_cm-1": 102, "symmetry": "B3u", "allowed_in": "infrared", "gruneisen_parameter": 2.5, "slope_cm-1_per_GPa": 3.6, "kinetic_energy_and_motion": "Pt 51%, Sr 31%, In 17%"}, {"frequency_cm-1": 110, "symmetry": "Ag", "allowed_in": "Raman", "gruneisen_parameter": 1.7, "slope_cm-1_per_GPa": 2.6, "kinetic_energy_and_motion": "Sr 57%, In 41%"}, {"frequency_cm-1": 114, "symmetry": "B3g", "allowed_in": "Raman", "gruneisen_parameter": 1.8, "slope_cm-1_per_GPa": 3.0, "kinetic_energy_and_motion": "Sr 77%, In 19%"}, {"frequency_cm-1": 114, "symmetry": "Au", "allowed_in": "neither Raman nor infrared", "gruneisen_parameter": 1.8, "slope_cm-1_per_GPa": 3.0, "kinetic_energy_and_motion": "In 79%"}, {"frequency_cm-1": 117, "symmetry": "B2g", "allowed_in": "Raman", "gruneisen_parameter": 2.0, "slope_cm-1_per_GPa": 3.4, "kinetic_energy_and_motion": "In 90%"}, {"frequency_cm-1": 123, "symmetry": "B3u", "allowed_in": "infrared", "gruneisen_parameter": 2.1, "slope_cm-1_per_GPa": 3.7, "kinetic_energy_and_motion": "In 55%, Sr 40%"}, {"frequency_cm-1": 126, "symmetry": "Ag", "allowed_in": "Raman", "gruneisen_parameter": 2.6, "slope_cm-1_per_GPa": 4.8, "kinetic_energy_and_motion": "In 77%, Pt 19%"}, {"frequency_cm-1": 127, "symmetry": "B2u", "allowed_in": "infrared", "gruneisen_parameter": 1.6, "slope_cm-1_per_GPa": 2.8, "kinetic_energy_and_motion": "In 55%, Sr 43%"}, {"frequency_cm-1": 128, "symmetry": "B3g", "allowed_in": "Raman", "gruneisen_parameter": 1.7, "slope_cm-1_per_GPa": 3.1, "kinetic_energy_and_motion": "In 63%, Sr 22%"}, {"frequency_cm-1": 136, "symmetry": "B2g", "allowed_in": "Raman", "gruneisen_parameter": 1.4, "slope_cm-1_per_GPa": 2.7, "kinetic_energy_and_motion": "Sr 86%"}, {"frequency_cm-1": 139, "symmetry": "B1u", "allowed_in": "infrared", "gruneisen_parameter": 1.9, "slope_cm-1_per_GPa": 3.6, "kinetic_energy_and_motion": "Sr 82%, In 18%"}, {"frequency_cm-1": 143, "symmetry": "B1g", "allowed_in": "Raman", "gruneisen_parameter": 1.8, "slope_cm-1_per_GPa": 3.7, "kinetic_energy_and_motion": "In 53%, Sr 41%"}, {"frequency_cm-1": 144, "symmetry": "B1u", "allowed_in": "infrared", "gruneisen_parameter": 1.9, "slope_cm-1_per_GPa": 4.0, "kinetic_energy_and_motion": "In 59%, Sr 33%"}, {"frequency_cm-1": 146, "symmetry": "B3u", "allowed_in": "infrared", "gruneisen_parameter": 1.6, "slope_cm-1_per_GPa": 3.3, "kinetic_energy_and_motion": "In 59%, Sr 38%"}, {"frequency_cm-1": 151, "symmetry": "Ag", "allowed_in": "Raman", "gruneisen_parameter": 1.6, "slope_cm-1_per_GPa": 3.5, "kinetic_energy_and_motion": "Sr 64%, In 33%"}, {"frequency_cm-1": 153, "symmetry": "B2g", "allowed_in": "Raman", "gruneisen_parameter": 1.7, "slope_cm-1_per_GPa": 3.7, "kinetic_energy_and_motion": "Sr 64%, In 36%"}], "bulk_modulus_GPa": 70, "percent_change_of_axes_for_1_percent_of_volume": {"a": 0.39, "b": 0.31, "c": 0.29}}, "structure": {"cell": {"a": 7.623, "b": 4.53, "c": 8.514}, "sites": [["Sr", "4c", 0.0304, 0.25, 0.1786], ["Pt", "4c", 0.2784, 0.25, 0.8795], ["In", "4c", 0.1463, 0.25, 0.5654]], "relaxed_in": "r²SCAN", "starting_structure": "a calculated one from the Materials Project"}, "ground_state": {"method": "r²SCAN", "program": "dft", "energy_above_hull_meV_per_atom": 0, "magnetic_order": "none"}, "notes_on_the_results": {"notes": ["If it's really a metal, free electrons largely hide the infrared lines.", "A separate calculation of its harmonic spectrum, by frozen waves, found no imaginary mode at its own wavevectors."]}, "run_times": {"this_property": ["r²SCAN relaxation in a fixed cell, 8 runs (12 atoms, 320 k-points): from 16 s (2 steps) to 40 s (3 steps) on 16 vCPUs (AMD EPYC), summing to 2.9 min.", "r²SCAN DFPT Γ-point phonons with their ground state, 3 runs (12 atoms, 320 k-points): 19 to 20 min each on 16 vCPUs (AMD EPYC), summing to 59 min.", "Together these used 16 vCPU-hours."]}}